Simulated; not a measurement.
{"formula": "Cr2GaC", "space_group": "P6_3/mmc", "property": "dilute substitutional solute", "of": {"solute": "Rh"}, "method": {"name": "r²SCAN supercell, relaxed in a fixed cell and corrected for its strain", "program": "dft", "known_error": "In pure non-magnetic metals, plain r²SCAN missed 22 measured heats of solution by 0.13 eV on average and up to 0.5, 32 changes of volume by 0.6 Å³ and up to 3.8, with transition metals' the worst, and 18 bindings with a vacancy by 0.07 eV and up to 0.2, and all three heats at saturation were 0.3 to 0.7 eV too high; no compound was checked; no magnet was checked in this functional."}, "notes": ["One atom of Rh took the place of one of Ga or Cr or C in an antiferromagnetic supercell of 96 atoms that repeats every 10.3 Å, and the atoms were relaxed in the fixed cell. Each of three unlike sites was calculated.", "The remaining notes are on the crystal's structure and ground state.", "r²SCAN can give a metal moments that are too large, or that the real one lacks, and can choose the wrong order."], "structure": {"cell": {"a": 2.963, "c": 12.474}, "sites": [["Cr", "4f", "1/3", "2/3", 0.5834], ["Ga", "2c", "1/3", "2/3", 0.25], ["C", "2a", 0, 0, 0]], "relaxed_in": "r²SCAN", "starting_structure": "a calculated one from the Materials Project"}, "values": {"replaces": "Ga", "heat_of_solution_from_its_element_eV": -0.14, "chemical_potential_of_the_replaced_atom_for_that_heat_from_its_element_eV": -0.42, "heat_of_solution_at_saturation_eV": 0.91, "change_of_volume_Å3_per_solute_atom": 1.0, "solute_moment_μB": 0.5}, "ground_state": {"method": "r²SCAN", "program": "dft", "energy_above_hull_meV_per_atom": 0, "magnetic_order": "antiferromagnetic"}, "notes_on_the_results": {"notes": ["Its heat of solution on Ga is −0.14 eV, counted from fcc Rh (space group Fm-3m), so dissolving it gives off heat. That is for the growth of the host that favours the solute most, with a chemical potential, counted from the element at 0 K, of −0.42 eV for Ga, in equilibrium with elemental C and elemental Cr. The heat would be 0.16 eV on Cr and 5.78 eV on C, in the growth that favours each. So those differences needn't be site preferences. The Rh prefers the site of Ga to that of Cr by 0.47 eV where the host is grown poorest in Ga, the site of Cr to that of Ga by 0.03 eV where it is poorest in Cr, and the site of Ga to that of Cr by 0.26 eV where it is poorest in C. At saturation the heat on Ga is 0.91 eV, with chemical potentials, counted from the elements at 0 K, of −1.05 eV for Rh and −0.41 eV for Ga, in equilibrium with elemental Cr, solid Cr₃C₂ from the Materials Project and solid RhGa from the Materials Project. The higher the heat at saturation, the less dissolves.", "With the Rh on Ga, relaxing moves the nearest atoms: 6 Cr by 0.04 Å outwards; 6 Ga by 0.16 Å inwards. The Rh stays on the site, and as nearest neighbours has 6 Cr at 2.73 Å and 6 Ga at 2.81 Å. By the cell's stress and the host's bulk modulus, each atom of Rh would swell the crystal by 1.0 Å³, or 9% of a mean atom's volume. The Rh has a moment of 0.52 μB. A real solute's may fluctuate or be screened, which this calculation can't show, and its size and heat depend on it. The cell has a net moment of 1.35 μB, along the solute's.", "On Cr the Rh would change the volume by +1.4 Å³, has a moment of 0.17 μB, and has 3 C at 2.13 Å. On C it would change the volume by +21.1 Å³, has next to no moment, and has 6 Cr at 2.32 Å.", "No site between the atoms was calculated. Each cell was relaxed again after the Rh had been pushed 0.3 Å off its place, so that no symmetry could hold it. That relaxation didn't finish for the lone Rh on C. A lower form may still have been missed. Zero-point motion and the entropy of vibrations are left out."]}, "run_times": {"this_property": ["Choice of a supercell: 1 s on 16 vCPUs (AMD EPYC).", "r²SCAN single point, 12 runs (spin-polarised): from 16 s (8 atoms, 2,160 k-points) to 6.1 min (96 atoms, 180 k-points) on 16 vCPUs (AMD EPYC), summing to 29 min.", "r²SCAN relaxation in a fixed cell, 8 runs (96 atoms, 3×3×3 k-mesh, spin-polarised): from 2.5 min to 6.1 min (both of those: 5 steps) on 16 vCPUs (AMD EPYC), summing to 31 min.", "r²SCAN relaxation in a fixed cell, unfinished (96 atoms, 3×3×3 k-mesh, spin-polarised): 6.3 h on 16 vCPUs (AMD EPYC).", "Together these used 116 vCPU-hours.", "Its runs, timed or not, include those on the perfect crystal, but not any shared ones behind its elements' energies and its competing phases."]}}